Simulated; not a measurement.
{"formula": "YFeO3", "space_group": "Pnma", "property": "the optical frequencies, with the atoms that move in each", "method": {"name": "lattice dynamics at Γ, starting from the crystal as relaxed in r²SCAN+U (U = 2.5 eV on Fe)", "program": "our DFT code", "run_in": "r²SCAN+U", "as_run": ["Our DFT code calculated the vibrations at Γ from displacements in r²SCAN+U, for the relaxed crystal, in its magnetic order."], "in_general": "The harmonic frequencies at the zone centre of the primitive cell are calculated in the ground state's own method and magnetic order, for a metal or an insulator. They leave out the longitudinal shift, anharmonicity and the rest of the zone, so they can't show that a crystal is stable. Against 15 or more crystals' measurements, r²SCAN's and HSE06's highest frequency was typically 2 or 3% off, more if soft. Our DFT code gives the force constants, or VASP the forces on displaced atoms, from which our own scripts take them. The scripts impose the crystal's symmetry and the acoustic sum rule, and find the modes."}, "notes": ["Our DFT code calculated the vibrations at Γ from displacements in r²SCAN+U, for the relaxed crystal, in its magnetic order."], "structure": {"cell": {"a": 5.601, "b": 7.629, "c": 5.285}, "sites": [["Y", "4c", 0.0687, 0.25, 0.4811], ["Fe", "4a", 0, 0, 0], ["O", "4c", 0.459, 0.25, 0.6127], ["O", "8d", 0.1958, 0.558, 0.6929]], "relaxed_in": "r²SCAN+U (U = 2.5 eV on Fe)", "starting_structure": "a measured one from the Crystallography Open Database"}, "values": {"lowest_optical_vibration_at_Γ_in_cm⁻¹": 98, "highest_vibration_at_Γ_without_the_longitudinal_shift_in_cm⁻¹": 650}, "notes_on_the_results": {"notes": ["Optical vibrations at Γ in cm⁻¹, each with the element that has the largest share of its kinetic energy: 98 (63% Y), 127 (67% Y), 141 (65% Y), 146 (95% Y), 150 (95% Y), 158 (89% Y), 162 (51% O), 171 (53% Fe), 174 (66% Y), 174 (58% Fe), 175 (75% Y), 197 (46% Y), 205 (89% Fe), 214 (95% Y), 217 (58% Fe), 241 (60% O), 241 (52% O), 258 (69% Fe), 262 (79% O), 267 (75% Fe), 273 (74% O), 290 (63% Fe), 308 (73% O), 310 (77% Fe), 313 (95% O), 314 (83% Fe), 318 (55% Fe), 323 (89% O), 337 (99% O), 340 (89% O), 353 (84% O), 354 (43% Fe), 358 (97% O), 359 (93% O), 361 (79% O), 367 (61% Fe), 408 (81% O), 418 (100% O), 423 (100% O), 425 (96% O), 426 (99% O), 433 (84% O), 467 (100% O), 484 (95% O), 490 (98% O), 492 (100% O), 493 (97% O), 510 (98% O), 524 (98% O), 524 (97% O), 528 (98% O), 539 (84% O), 540 (100% O), 553 (97% O), 609 (96% O), 626 (100% O), 650 (100% O). In a polar crystal these are the transverse frequencies.", "Each element's frequency in cm⁻¹, if one of its atoms moved in every primitive cell, all in step, with the other atoms held, as a root mean square over sites and directions: Y 196, Fe 271 and O 427. The root mean square of all the frequencies at Γ, with the three acoustic ones as zero, is 363 cm⁻¹."]}, "run_times": {"this_calculation": ["Our DFT code, r²SCAN+U finite-difference Γ-point phonons with their ground state (20 atoms, 72 k-points, spin-polarised): 7.8 min on 16 vCPUs (AMD EPYC)."]}}